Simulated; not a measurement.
{"property": "XPS core-level shifts at a defect", "host": "β-Si₃N₄", "formula": "Si3N4", "space_group": "P6_3/m", "defect": "O on a site of N next to P on a site of Si", "symbol": "O_N–P_Si(0)", "charge": 0, "series": ["Core-level shifts of P in β-Si₃N₄", "Core-level shifts of O in β-Si₃N₄", "Core-level shifts of the host's atoms around a guest on a site of N next to P on a site of Si in β-Si₃N₄"], "method": "Every value is calculated by DFT, and not measured, in the plane-wave PAW program VASP 6.6.1. The cell has 168 sites, on a lattice from r²SCAN in our DFT code, with one mean-value k-point, a cutoff of 410 eV and the PAW files N, O, P_GW and Si_GW. The start is the lowest state of this charge in an earlier search of many sites, shapes and spins, in r²SCAN and HSE06. Its relaxation is in the meta-GGA r²SCAN, as a closed shell. That state's bonds, charges and core levels are used to choose at most three atoms, within 5.5 Å of the defect. On that structure, r²SCAN, the screened hybrid HSE06 and the GGA PBEsol give each one's binding energy as the difference of two total energies (ΔSCF), without and with a whole core hole. Its electron leaves the cell, the valence electrons relax, and the atoms and the other core electrons are held. The hole has no spin, and there is no spin–orbit coupling. Such an energy holds a constant of the PAW file, so only its shift is given, from a reference in the same supercell. Our own code aligns each cell with the perfect one by its far atoms' core levels, and takes out the potential of a charged defect's images, as Kumagai and Oba's point charges (Phys. Rev. B 89, 195205) in the crystal's calculated static permittivity. Bader charges are from critic2, with the smooth valence density summed in the whole density's basins, so they can differ from all-electron ones. The warm-ups start from neutral atoms' density, which in a charged cell draws a harmless warning from VASP's mixer (BRMIX).", "definitions": "A positive shift is to a higher binding energy. It's that between two peaks of one sample, with one Fermi level, in the limit of few defects. A defect that moves the Fermi level also moves all the peaks together, which isn't counted. A charged defect's own potential is counted, with no screening by free carriers or by a nearby defect of the other sign. The initial-state part is from the Kohn–Sham core level in the ground state, and the screening part is the rest, which is negative where the electrons screen the hole better than at the reference. The final state is the one that an SCF with a closed shell reached, and there are no satellites, widths or intensities. Few atoms lie beside a dilute defect, so a shift doesn't show that its peak could be seen. A small v is a vacancy.", "lab_check": "This method missed its lab check, whose mark was a mean miss of 25%. On 36 shifts of a host's atom with one or two known bonds changed, r²SCAN's mean miss was 0.63 eV, or 56% of the measured shifts' mean size (59% in HSE06 and 52% in PBEsol). Of the 34 that were measured at 0.3 eV or more, it gave 33 the right sign and 1 almost no shift, but it gave the smaller shift of Si–H in silicon the wrong sign. All are lines of O, C, Si, Ge or As, so no metal's line was checked, and none was measured at a lone defect in a bulk crystal. They are of the same bond at a surface, at an interface or in a film, where its strain, screening and charge differ. Our shift was too large in 13 of the 14 where our defect was charged (mostly O–H), and too small in 15 of the 22 where it was neutral. On 6 shifts between two forms of a guest, mostly in heavily doped or implanted samples, r²SCAN's mean miss was 2.55 eV (89%), with every sign right. Most of that miss is from two shifts in SiO₂ between forms of opposite charge, which it made about 2.5 times too large.", "known_error": "In our tests in r²SCAN, a cell about twice as large moved 35 shifts at 16 charged defects by a mean 0.02 eV (1.5% of their mean size) and at most 0.08, and 12 shifts at 6 neutral ones by a mean 0.04 eV (6%) and at most 0.15, at a deep defect in silicon. A cutoff of 600 eV with harder PAW files for the light elements moved 20 shifts by a mean 0.01 eV (0.7%). Like atoms' core levels in the perfect cells differ by up to 0.04 eV, and mostly by under 0.01, so a shift of under 0.1 eV means little. Searching 61 defects again, with three times the random moves, found a lower state at 7 of their 183 stable charges (4%).", "notes": ["In our tests on a few gas molecules, the frozen core of this PAW file for P made P 2p shifts about 8% larger than all-electron ΔSCF's in PySCF.", "In our tests on a few gas molecules, the frozen core of this PAW file for Si made Si 2p shifts about 10% larger than all-electron ΔSCF's in PySCF with bonds to F or Cl, and about 20% with bonds to O."], "lines": [{"line": "P 2p", "atom": "P1", "which": "the defect's own P", "neighbours_in_r²SCAN": "3 N at 1.73 to 1.77 Å", "Bader_charge_in_r²SCAN_e": 1.98, "against": "the line of P_Si(+1) in the same crystal", "shift_eV": {"r²SCAN": -2.94, "HSE06": -2.95, "PBEsol": -2.73}, "agreement_between_methods": "The three methods agree on the sign. They span 0.22 eV, or 8% of their mean size.", "parts_in_r²SCAN_eV": {"initial_state": -2.89, "screening": -0.05}, "alignment_and_images_included_in_r²SCAN_eV": -0.44, "reference_sites_in_r²SCAN": [{"neighbours": "4 N at 1.65 to 1.66 Å", "Bader_charge_e": 3.45}]}, {"line": "O 1s", "atom": "O2", "which": "the defect's own O", "neighbours_in_r²SCAN": "2 Si at 1.64 Å", "Bader_charge_in_r²SCAN_e": -1.63, "against": "the line of O_N(+1) in the same crystal", "shift_eV": {"r²SCAN": -2.5, "HSE06": -2.54, "PBEsol": -2.4}, "agreement_between_methods": "The three methods agree on the sign. They span 0.14 eV, or 6% of their mean size.", "parts_in_r²SCAN_eV": {"initial_state": -2.85, "screening": 0.35}, "alignment_and_images_included_in_r²SCAN_eV": -0.44, "reference_sites_in_r²SCAN": [{"neighbours": "3 Si at 1.80 Å", "Bader_charge_e": -1.69}]}, {"line": "Si 2p", "atom": "Si4", "which": "the Si whose bonds the defect changes most, or one of several such, which is on or near a site of its own, 1.6 Å from the nearest part of the defect", "neighbours_in_r²SCAN": "1 O at 1.64 Å and 3 N at 1.73 Å", "Bader_charge_in_r²SCAN_e": 3.12, "against": "the line of Si in the perfect crystal", "shift_eV": {"r²SCAN": 0.27, "HSE06": 0.26, "PBEsol": 0.25}, "agreement_between_methods": "The three methods agree on the sign. They span 0.02 eV, or 8% of their mean size.", "parts_in_r²SCAN_eV": {"initial_state": 0.14, "screening": 0.13}, "alignment_and_images_included_in_r²SCAN_eV": -0.01, "reference_sites_in_r²SCAN": [{"neighbours": "4 N at 1.73 to 1.74 Å", "Bader_charge_e": 3.08}]}], "structure_in_r²SCAN": {"shape": "One P lies between the sites, with 3 N at 1.73 to 1.77 Å. One O lies on a 3-fold site of N, with 2 Si at 1.64 Å. A 4-fold site of Si is empty, 1.42 Å from the P and 1.94 Å from the O. Those two atoms are 3.35 Å apart. The site of N that holds O is of kind 2 of 2, which has 3 Si at 1.73 Å in the perfect crystal.", "largest_force_eV_per_Å": 0.02, "triplet_above_the_closed_shell_at_this_structure_and_k_point_eV": 3.65, "nearest_and_most_shifted_atoms": {"columns": "atom, x, y and z (Å from the defect's middle), Bader charge (e), and initial-state shift (eV; N 1s, O 1s, P 2p and Si 2p) from its own site in the perfect crystal, or for one of the defect's own atoms from its reference", "rows": ["P1 -0.038 -1.585 -0.001 +1.98 -2.89", "O2 0.139 1.756 0.001 -1.63 -2.85", "Si3 1.699 2.254 -0.001 +3.12 +0.13", "Si4 -1.262 2.608 0.001 +3.12 +0.14", "N5 1.523 -0.849 -0.001 -2.23 +0.37", "N6 -0.857 -0.857 1.394 -2.19 +0.25", "N7 -0.857 -0.857 -1.396 -2.19 +0.25", "N8 -2.423 -2.659 0.000 -2.29 +0.03", "N9 1.569 3.984 -0.003 -2.32 -0.15", "N10 -1.313 3.544 1.459 -2.31 -0.03", "N11 -1.313 3.543 -1.457 -2.31 -0.03", "Si12 -2.376 -1.721 -1.468 +3.08 -0.02", "Si13 -2.376 -1.721 1.467 +3.08 -0.02", "N14 2.524 1.771 1.442 -2.31 +0.01", "N15 -2.643 1.565 -0.001 -2.31 +0.05", "N16 2.524 1.771 -1.443 -2.31 +0.01", "Si17 -0.087 -0.207 2.819 +3.08 +0.12", "Si18 -0.086 -0.207 -2.821 +3.08 +0.12"]}, "references": {"O_N(+1)": "One O lies on a 3-fold site of N, with 3 Si at 1.80 Å. The site of N that holds O is of kind 2 of 2, which has 3 Si at 1.73 Å in the perfect crystal.", "P_Si(+1)": "One P lies on a 4-fold site of Si, with 4 N at 1.65 to 1.66 Å."}, "primitive_cell_Å": ["0.0000 0.0000 -2.9061", "3.8027 -6.5865 0.0000", "-7.6055 0.0000 0.0000"], "supercell_matrix": [[0, 2, 1], [0, 1, -1], [-4, -1, 0]], "nearest_image_Å": 13.2}, "run_times": ["r²SCAN relaxation in VASP, with core levels and a triplet's single point, 3 runs (168 atoms): 417 to 785 s each on 16 vCPUs (AMD EPYC, Intel Xeon).", "r²SCAN relaxation of the perfect cell in VASP, with core levels and Bader charges (168 atoms): 447 s on 16 vCPUs (AMD EPYC).", "r²SCAN single point in VASP, and its Bader charges in critic2, 4 runs (168 atoms): 211 to 406 s each on 16 vCPUs (AMD EPYC).", "r²SCAN single points without a core hole and with each, in VASP, from a semilocal warm-up, 5 runs (168 atoms): 317 to 857 s each on 16 vCPUs (AMD EPYC, Intel Xeon).", "HSE06 single point without a core hole, in VASP, from a semilocal warm-up, 4 runs (168 atoms): 534 to 1,036 s each on 16 vCPUs (AMD EPYC, Intel Xeon).", "HSE06 single point with a core hole, in VASP, from a semilocal warm-up, 8 runs (168 atoms): 628 to 1,081 s each on 16 vCPUs (AMD EPYC, Intel Xeon).", "PBEsol single points without a core hole and with each, in VASP, from a semilocal warm-up, 5 runs (168 atoms): 148 to 362 s each on 16 vCPUs (AMD EPYC, Intel Xeon).", "PBEsol single point without a core hole, in VASP, from a semilocal warm-up (168 atoms): 168 s on 16 vCPUs (AMD EPYC)."]}